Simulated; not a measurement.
{"formula": "Ba2BiSbS5", "space_group": "Cmc2_1", "property": "spin–orbit splittings at the band edges", "method": {"name": "r²SCAN with spin–orbit coupling", "program": "dft", "known_error": "In our tests on 11 semiconductors with no atom heavier than tellurium, r²SCAN's split-off energies were typically 5% under the measured ones (in Carrier and Wei, arXiv:cond-mat/0403409), while its gaps are usually too narrow, and its spin splittings have had only one test against measurement (Sakano et al., arXiv:1205.3005)."}, "notes": ["The bands, and so the gap, were made self-consistent with spin–orbit coupling, with no atom moved.", "The remaining notes are on the crystal's structure and ground state.", "Without spin–orbit coupling, the gap in r²SCAN+rVV10 of a compound of Pb, Bi or Po can be far wider than the real one, as it is in PbTe and Bi₂Te₃.", "With spin–orbit coupling a gap in r²SCAN+rVV10 is usually too narrow, so it needn't be nearer the real one than the gap without."], "structure": {"cell": {"a": 4.315, "b": 18.139, "c": 12.828}, "sites": [["Ba", "4a", 0, 0.1047, 0], ["Ba", "4a", 0, 0.1341, 0.3746], ["Bi", "4a", 0, 0.2177, 0.6565], ["Sb", "4a", 0, 0.4589, 0.226], ["S", "4a", 0, 0.0631, 0.6121], ["S", "4a", 0, 0.2763, 0.0161], ["S", "4a", 0, 0.329, 0.3052], ["S", "4a", 0, 0.3643, 0.6854], ["S", "4a", 0, 0.4931, 0.9147]], "relaxed_in": "r²SCAN+rVV10", "starting_structure": "a calculated one from the Alexandria database"}, "values": {"r²SCAN_gap_without_the_coupling_eV": 0.39, "r²SCAN_gap_with_the_coupling_eV": 0.0}, "ground_state": {"method": "r²SCAN+rVV10", "program": "dft", "energy_above_hull_meV_per_atom": 75, "magnetic_order": "none"}, "notes_on_the_results": {"notes": ["With the coupling any gap is under 0.05 eV in this functional, so there are no band edges to tell of.", "HSE06 with the coupling keeps a gap, of 0.26 eV."]}, "run_times": {"this_property": ["r²SCAN single point, 2 runs (18 atoms): 19 s (20 k-points) and 49 s (80 k-points) on 4 vCPUs (AMD EPYC).", "r²SCAN single point with band energies, 2 runs (18 atoms, 80 k-points): 24 s (bands at 69 k-points) and 40 s (bands at 11 k-points) on 16 vCPUs.", "r²SCAN+SOC single point with band energies (18 atoms, 40 k-points, with a search for the band edges over many further k-points): 2.1 min on 16 vCPUs (AMD EPYC).", "Together these used 55 vCPU-minutes."]}}